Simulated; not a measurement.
{"formula": "RbLiLa2S4", "space_group": "Cmcm", "property": "relaxed structure and formation energy", "method": {"name": "r²SCAN+rVV10", "program": "dft"}, "notes": ["A learned potential took the relaxation's first steps, and DFT finished it. No distortion of lower symmetry was looked for, except any that an order of spins or orbitals brings, so the crystal may be unstable against one.", "The hull is built from a list of measured and predicted phases of these elements, in the same method. Most of those were relaxed by a learned potential and then loosely by DFT, which in a few left the potential's cell as it was.", "A label such as S1 counts that element's sites, in the structure's order.", "Our list of phases has no other structure of this formula, so none was compared.", "The gap in r²SCAN+rVV10 is typically 20 to 30% too narrow, by our tests."], "structure": {"cell": {"a": 4.244, "b": 14.132, "c": 14.402}, "sites": [["Rb", "4c", 0, 0.1061, 0.25], ["Li", "4c", 0, 0.8334, 0.25], ["La", "8f", 0, 0.3664, 0.0598], ["S", "4a", 0, 0, 0], ["S", "4c", 0, 0.4207, 0.25], ["S", "8f", 0, 0.2598, 0.61]], "relaxed_in": "r²SCAN+rVV10", "before_relaxation": {"source": "a calculated one from the Alexandria database", "space_group": "Cmcm", "cell": {"a": 4.272, "b": 14.279, "c": 14.482}, "sites": [["Rb", "4c", 0, 0.1056, 0.25], ["Li", "4c", 0, 0.8334, 0.25], ["La", "8f", 0, 0.3665, 0.0595], ["S", "4a", 0, 0, 0], ["S", "4c", 0, 0.4189, 0.25], ["S", "8f", 0, 0.2576, 0.6081]]}}, "values": {"formation_energy_eV_per_atom": -2.168, "energy_above_hull_meV_per_atom": 5, "cohesive_energy_eV_per_atom": 5.07, "band_gap_eV": 2.3, "gap_is_direct": false, "least_direct_gap_eV": 2.34, "density_g_per_cm3": 3.83, "volume_Å3_per_atom": 26.99, "magnetic_order": "none", "dimensions_of_bonding": 3, "is_polar": false, "nearest_neighbours_Å": {"Li–S": 2.41, "La–S": 2.84, "Rb–S": 3.37}, "neighbours": {"Rb": "8 S (2 at 3.37, 4 at 3.49 and 2 at 3.90 Å) and 3 Li at 3.85 Å [1 more S at 4.45 Å]", "Li": "4 S (2 at 2.41 and 2 at 2.45 Å) [LiS₄ tetrahedron, angles 106 to 120°]", "La": "6 S at 2.84 to 2.97 Å [LaS₆ octahedron, angles 84 to 96°]", "S1": "4 La at 2.97 Å and 2 Rb at 3.90 Å", "S2": "2 Li at 2.45 Å (120° apart), 2 La at 2.84 Å and 2 Rb at 3.37 Å", "S3": "1 Li at 2.41 Å, 3 La (2 at 2.86 and 1 at 2.87 Å) and 2 Rb at 3.49 Å"}, "shortest_distances_of_other_pairs_Å": {"Li–La": 3.5}, "lowest_mixture_of_other_formulas": [{"formula": "LiLaS2", "space_group": "P2_1/c", "share_of_atoms": 0.5, "formation_energy_eV_per_atom": -2.155, "structure_is_from": "Alexandria"}, {"formula": "RbLaS2", "space_group": "R-3m", "share_of_atoms": 0.5, "formation_energy_eV_per_atom": -2.191, "structure_is_from": "the Materials Project"}], "energy_above_that_mixture_meV_per_atom": 5}, "notes_on_the_results": {"notes": ["Through its 4 S, Li shares edges with 4 La, and corners with 2 Li (Li–S–Li 120°) and 2 La. Through its 6 S, La shares edges with 2 Li and 5 La, and corners with 1 Li and 3 La (La–S–La 149 to 180°). That count leaves out Rb.", "The formation energy is relative to bcc Rb, bcc Li, double hcp La and orthorhombic S₈.", "The relaxed crystal is itself among the listed phases, one from Alexandria.", "No moments survive from a start with parallel spins.", "The band gap is indirect, from a point near k = (0, 1, 0.39) to the zone-boundary point k = (0, 1, 0). At their nearest, the two edges' k-points lie 0.17 Å⁻¹ apart. The least direct gap lies at a point near k = (0, 1, 0.33). Here k is in the reciprocal axes of the conventional cell."], "on_the_method": {"known_error": "On compounds with a large volume per atom in our tests, it missed measured formation enthalpies by 0.06 eV per atom and volumes by 1.7% on average. Its competing phases and elements may have used any of our builds. Put on one zero, their energies agreed within 0.13 meV per atom in nine of ten, but about one magnetic run in fifty ended in another state."}}, "run_times": {"relaxation_and_ground_state": ["The learned potential PET-MAD, first guess at the structure, which DFT may not use (16 atoms): 11 s on 4 vCPUs (Intel Xeon).", "r²SCAN+rVV10 single point (16 atoms, 24 k-points, spin-polarised): 11 s on 4 vCPUs (AMD EPYC).", "r²SCAN+rVV10 single point (16 atoms, 96 k-points): 4 s on 16 vCPUs (AMD EPYC).", "r²SCAN+rVV10 relaxation (16 atoms, 24 k-points, 5 steps): 9 s on 16 vCPUs (Intel Xeon).", "r²SCAN+rVV10 single point with band energies, 2 runs (16 atoms, 24 k-points): 10 s (bands at 20 k-points) and 15 s (bands at 60 k-points) on 16 vCPUs (Intel Xeon).", "r²SCAN+rVV10 single point with band energies (16 atoms, 24 k-points, bands at 9 k-points): 16 s on 4 vCPUs (Intel Xeon).", "Together these used 13 vCPU-minutes."]}}